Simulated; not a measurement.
{"formula": "Cu3NbTe3S", "space_group": "R3m", "property": "piezoelectric response", "method": {"name": "r²SCAN+rVV10, from the Berry phases and stresses of strained cells, the Born charges and the vibrations at Γ, at 0 K, with the response to a field in r²SCAN", "program": "dft", "known_error": "In our tests of r²SCAN on three crystals like wurtzite, d₃₃ was 2 to 20% from the measured one, and a soft crystal's coefficients, or those whose electrons' and atoms' parts largely cancel, can be much further off."}, "notes": ["The coefficients are the independent ones of one domain, in Voigt's notation, with x along a and y in the plane of a and b. e is for a held strain, and d for a free crystal. Both change sign in the inverted crystal.", "The values leave out spin–orbit coupling.", "The remaining notes are on the crystal's structure and ground state.", "r²SCAN+rVV10 puts Cu's and Ag's filled d levels too high, so such a compound's gap is typically 0.6 to 1.1 eV too narrow, and can close."], "values": {"largest_longitudinal_e_C_per_m2": 0.19, "largest_longitudinal_d_pC_per_N": 3.7, "largest_shear_d_pC_per_N": 4.7, "size_of_hydrostatic_d_pC_per_N": 1.9, "largest_longitudinal_g_mV_m_per_N": 48.5, "largest_thickness_coupling_k2_percent": 0.8, "largest_shear_thickness_coupling_k2_percent": 0.7, "largest_clamped_film_e31f_C_per_m2": 0.16, "largest_harvesting_figure_GPa": 0.31, "e_C_per_m2": {"e15": 0.09, "e22": 0.04, "e31": 0.02, "e33": -0.19}, "d_pC_per_N": {"d15": 3.7, "d22": 0.9, "d31": 0.9, "d33": -3.7}, "elastic_constants_GPa": {"C11": 85.6, "C12": 27.9, "C13": 20.8, "C33": 62.7, "C44": 24.9, "C14": 2.1}}, "structure": {"cell": {"a": 8.12, "c": 10.241}, "sites": [["Cu", "9b", 0.1605, 0.8395, 0], ["Nb", "3a", 0, 0, 0.1706], ["Te", "9b", 0.1777, 0.8223, 0.2547], ["S", "3a", 0, 0, 0.9445]], "relaxed_in": "r²SCAN+rVV10", "starting_structure": "a calculated one, made by putting other elements into a structure from the Materials Project or the Crystallography Open Database and relaxing it with the learned potential PET-OMat"}, "ground_state": {"method": "r²SCAN+rVV10", "program": "dft", "energy_above_hull_meV_per_atom": 22, "magnetic_order": "none"}, "notes_on_the_results": {"notes": ["The longitudinal e is largest in size along c, at −0.19 C/m². Of that, +0.12 comes from the electrons with the atoms held, and −0.31 from the atoms' shifts, to which the vibration at 407 cm⁻¹ (73% S and 25% Nb, by kinetic energy) gives −0.34.", "A plate's most nearly longitudinal thickness vibration has a coupling k² of up to 0.8%, with the plate's normal along c. Along it, the static permittivity with the cell held is 8.5, and the stiffness against stretching is 63 GPa. A shear thickness vibration's k² is up to 0.7%, with the normal along (x, y, z) = (0.00, 0.50, 0.86). Its motion is along (x, y, z) = (0.00, 0.82, −0.57), with an e of 0.12 C/m² in size and a stiffness at zero field of 25.1 GPa. The static permittivity along that normal is 8.7.", "In a film that its substrate holds in the plane, the transverse coefficient e₃₁,f, which is the charge on its faces for a stretch in the plane, is up to 0.16 C/m² in size, with the film's normal along (x, y, z) = (0.83, 0.00, 0.56). With that normal, e₃₁,f is −0.16 C/m² for a stretch along (x, y, z) = (−0.56, −0.11, 0.82), against 0.00 for one across that. Of the −0.16, +0.10 comes from the electrons with the atoms held, and −0.26 from the atoms' shifts. The harvesting figure e₃₁,f²/ε is up to 0.31 GPa, with the normal along (x, y, z) = (0.82, 0.00, 0.57), where the film's relative permittivity is 9.0.", "In size, the largest longitudinal d is 3.7 pC/N, along c. The largest voltage coefficient g of a plate with electrodes on its faces, which is d over the free crystal's permittivity, both along its normal, is 48.5 mV m/N, along c. The largest shear coefficient of any cut is 4.7 pC/N in size, with the field along (x, y, z) = (0.00, 0.53, 0.85), and the shear in a plane that contains the field. The hydrostatic coefficient, which is the polarisation that an equal pressure on all sides gives, is 1.9 pC/N in size. For a field along the polar axis, in whichever sense gives the larger result, the least of the three principal strain coefficients is −0.9 pC/N."]}, "run_times": {"this_property": ["r²SCAN+rVV10 finite-difference Γ-point phonons with their ground state (8 atoms, 108 k-points): 54 s on 16 vCPUs (AMD EPYC).", "r²SCAN DFPT permittivity and Born charges with their ground state (8 atoms, 108 k-points, further k-points of its own for the field's response): 23 s on 16 vCPUs (AMD EPYC).", "r²SCAN+rVV10 single point with Berry-phase polarisation, 5 runs (8 atoms, 6×6×6 k-mesh): 20 to 37 s each on 4 vCPUs (AMD EPYC), summing to 2.4 min.", "Together these used 30 vCPU-minutes."]}}